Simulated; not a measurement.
{"formula": "C8H17N3O4", "space_group": "P2_1", "property": "spin–orbit splittings at the band edges", "method": {"name": "r²SCAN with spin–orbit coupling", "program": "dft", "known_error": "In our tests on 11 semiconductors with no atom heavier than tellurium, r²SCAN's split-off energies were typically 5% under the measured ones (in Carrier and Wei, arXiv:cond-mat/0403409), while its gaps are usually too narrow, and its spin splittings have had only one test against measurement (Sakano et al., arXiv:1205.3005)."}, "notes": ["The bands, and so the gap, were made self-consistent with spin–orbit coupling, with no atom moved.", "Coordinates of k are in the reciprocal axes of the conventional cell.", "The remaining notes are on the crystal's structure and ground state.", "In a crystal of molecules, the gap in r²SCAN+rVV10 was typically 35 to 45% narrower than by G₀W₀ in our tests."], "values": {"r²SCAN_gap_without_the_coupling_eV": 5.0, "r²SCAN_gap_with_the_coupling_eV": 5.0, "valence_top_at": "zone-boundary point k = (0.5, 0, −0.5)", "conduction_bottom_at": "near k = (0.21, 0, −0.08)", "valence_spin_splitting_meV": 0, "valence_spin_splitting_coefficient_α_eV_Å": "under 0.05", "conduction_spin_splitting_meV": 0}, "structure": {"cell": {"a": 6.759, "b": 4.952, "c": 15.905, "beta": 93.84}, "sites": [["C", "2a", 0.0068, 0, 0.2514], ["C", "2a", 0.1044, 0.755, 0.4217], ["C", "2a", 0.2281, 0.7712, 0.9387], ["C", "2a", 0.2462, 0.9092, 0.3688], ["C", "2a", 0.2497, 0.653, 0.8513], ["C", "2a", 0.3758, 0.7275, 0.3184], ["C", "2a", 0.3739, 0.0965, 0.4252], ["C", "2a", 0.4258, 0.7821, 0.8115], ["H", "2a", -0.0014, 0.8949, 0.447], ["H", "2a", 0.0247, 0.5974, 0.3859], ["H", "2a", 0.0384, 0.8945, 0.7812], ["H", "2a", 0.0722, 0.6775, 0.0961], ["H", "2a", 0.1897, 0.6635, 0.4751], ["H", "2a", 0.2496, 0.3888, 0.9888], ["H", "2a", 0.2712, 0.4347, 0.8557], ["H", "2a", 0.281, 0.2395, 0.4566], ["H", "2a", 0.2935, 0.5585, 0.2899], ["H", "2a", 0.2862, 0.842, 0.0971], ["H", "2a", 0.3184, 0.366, 0.1311], ["H", "2a", 0.4092, 1.0021, 0.8135], ["H", "2a", 0.4394, 0.8448, 0.2688], ["H", "2a", 0.4188, 0.7215, 0.7449], ["H", "2a", 0.458, 0.9776, 0.4729], ["H", "2a", 0.4775, 0.2085, 0.3887], ["H", "2a", 0.4978, 0.6488, 0.3598], ["O", "2a", 0.0356, 0.2606, 0.7577], ["O", "2a", 0.1347, 0.0982, 0.3121], ["O", "2a", 0.2076, 0.0165, 0.9499], ["O", "2a", 0.3947, 0.1991, 0.1465], ["N", "2a", 0.0703, 0.7005, 0.7982], ["N", "2a", 0.2193, 0.6587, 0.0859], ["N", "2a", 0.2353, 0.5894, 1.0008]], "relaxed_in": "r²SCAN+rVV10", "starting_structure": "a measured one from the Crystallography Open Database"}, "ground_state": {"method": "r²SCAN+rVV10", "program": "dft", "energy_above_hull_meV_per_atom": 160, "magnetic_order": "none"}, "notes_on_the_results": {"notes": ["Without the coupling, neither edge is a threefold level that lies clear of the other bands, so no split-off energy is given.", "Spins at the valence edge: the band's two branches lie within 1 meV of each other. Near the zone-boundary point k = (0.5, 0, −0.5) they have no splitting that is linear in k, or one with a coefficient under 0.05 eV Å.", "Spins at the conduction edge: the band's two branches lie within 1 meV of each other. The edge lies 0.195 Å⁻¹ from Γ, where time reversal makes them meet, and 6.7 meV lower than the band there. That is more than the splitting, so the edge has been moved by something else, and no linear coefficient describes it.", "The remaining notes are on the crystal's structure and ground state.", "Its volume ends 5% smaller than in the measured structure from which it began. The calculation leaves out thermal and zero-point expansion."]}, "run_times": {"this_property": ["r²SCAN single point, 2 runs (64 atoms): 8 s (24 k-points) and 23 s (80 k-points) on 16 vCPUs (AMD EPYC).", "r²SCAN single point with band energies, 3 runs (64 atoms, 24 k-points): from 13 s (bands at 15 k-points) to 31 s (bands at 57 k-points) on 16 vCPUs (AMD EPYC), summing to 73 s.", "r²SCAN+SOC single point with band energies (64 atoms, 24 k-points, with a search for the band edges over many further k-points): 1.8 min on 16 vCPUs (AMD EPYC).", "Together these used 57 vCPU-minutes."]}}